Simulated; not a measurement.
{"fragment": "CH3CH2CH3", "formula": "C3H8", "face": "D0₂₃-ZrAl₃(110)", "about": "Part of a network of reactions for the thermal atomic layer deposition of ZrAl3 on itself. The slab was cut from the crystal at rev-vdW-DF2's lattice (a = 4.007, c = 17.296 Å), and is 8.6 Å thick, with its lowest 57% of atoms held and Al outermost. In rev-vdW-DF2 it had the lowest surface energy of 26 endings of 5 low-index faces that aren't polar, each in its smallest cell, at chemical potentials midway between those of the film's equilibria with its two neighbouring solids. In rev-vdW-DF2's tests of this slab with Cl, CO and an adatom, a finer k-mesh than the energies' moved an energy of adsorption by up to 0.03 eV (1.9%), a wider cell (where the site was the same) by 0.01 eV (0.7%), and more held layers by 0.05 eV (3.6%), where the percentages are of those energies' mean size. The film is taken to be this form of the crystal, though it may grow in another, or be amorphous.", "method": "Plane-wave PAW DFT. rev-vdW-DF2 made the structures and vibrations, from starts that learned potentials proposed, and r²SCAN+rVV10, optB88-vdW and RPBE are single points on those structures. optB88-vdW is close kin to rev-vdW-DF2, so their agreement shows little, and RPBE has no dispersion, so it binds large fragments too weakly. A star marks what is adsorbed. Each fragment is alone in its cell on a clean face, where a film that grows is crowded and rough. Energies are electronic, with no zero-point energy unless they say so. The slab is Al66Zr18, with its lowest 48 atoms held, in a cell of 1.47 nm² by 27.5 Å, with a dipole correction. Its k-mesh is 2×2 shifted for structures and 3×3 shifted for energies, which are extrapolated from a Gaussian smearing of 0.2 eV. Each energy had a search for lower electronic states. rev-vdW-DF2's also tested for a magnet, and the other methods have spin only where it found one. Free molecules and solids were relaxed in rev-vdW-DF2 too, in cells and meshes of their own, and each method has one cutoff for them and the slab. Atoms count as bonded within 1.22 times the sum of their covalent radii plus 0.1 Å, and hollows of different stacking aren't told apart. Wavenumbers are with the slab held still, so by the reduced mass the stretch of a bond to one of its atoms is too low, by up to about half where that atom is much the lighter.", "search": "The learned potential PET-MAD relaxed 112 starts, which were made by docking it at random sites. It then tried 64 changes to the lowest. Another learned potential relaxed 144 more starts. DFT relaxed 5 of the proposed structures.", "known_errors": ["Against 9 binding energies of H, O and small molecules on Ru, Rh and Ir, derived from measurements, the mean absolute error was 0.33 eV (29% of the mean size) in rev-vdW-DF2, 0.49 (43%) in r²SCAN+rVV10, 0.33 (29%) in optB88-vdW and 0.29 (25%) in RPBE. In rev-vdW-DF2, all of them were too strong. RPBE's error is mostly that of NH₃ and two alkanes, which it binds too weakly or not at all. In rev-vdW-DF2, 7 differences between them of over 0.2 eV (0.61 on average) were 25% off, and 100% had the right sign. So rev-vdW-DF2 missed our pass mark (0.2 eV and 25%, with differences under 50% off and 85% right in sign). Trends between faces are barely tested. No measured case had a halogen, a precursor or a large ligand, or was on Mo or a compound.", "A random 75 early fragments were searched again, about three times as hard and from another seed. In rev-vdW-DF2 that found a state over 0.1 eV lower (3% of a mean formation energy) in 6 of them, by at most 0.8 eV. The larger ones among them had had about 50 to 65 starts on PET-MAD, where later ones have 112."], "adsorption_energy_eV": {"reaction": "CH3CH2CH3(g) → CH3CH2CH3*", "rev-vdW-DF2": -0.29, "r²SCAN+rVV10": -0.28, "optB88-vdW": -0.36, "RPBE": 0.12, "range": "0.48 eV, 183% of their mean size (0.08 eV without RPBE)", "signs": "differ, but only by RPBE's"}, "formation_energy_eV": {"reaction": "3 CH4(g) → CH3CH2CH3* + 2 H2(g)", "rev-vdW-DF2": 1.04, "r²SCAN+rVV10": 1.23, "optB88-vdW": 0.98, "RPBE": 1.72, "range": "0.74 eV, 60% of their mean size (0.25 eV without RPBE)", "signs": "agree"}, "desorption": {"about": "Whole, by detailed balance with an ideal gas, assuming that every collision sticks with no barrier, on 15 sites a nm². It may react sooner. The adsorbate's atoms vibrate harmonically on a rigid slab, with imaginary modes and those under 50 cm⁻¹ raised to that, which understates the entropy of what is loosely bound.", "°C": [200, 300, 400], "rev-vdW-DF2_zero_point_change_on_adsorbing_eV": 0.01, "free_energy_of_adsorption_at_10_Pa_eV": {"rev-vdW-DF2": [0.77, 0.98, 1.19], "r²SCAN+rVV10": [0.78, 0.99, 1.2], "optB88-vdW": [0.71, 0.92, 1.13]}, "log10_rate_constant_per_s": {"rev-vdW-DF2": [12.3, 12.7, 12.9], "r²SCAN+rVV10": [12.4, 12.8, 13.0], "optB88-vdW": [11.6, 12.1, 12.4], "range": [0.8, 0.7, 0.6]}, "unbound_at_this_structure_or_too_weakly_bound_for_a_rate_in": ["RPBE"]}, "in_rev-vdW-DF2": {"bonded": "no bond to the slab", "bonds_to_the_slab_Å": "none, and the nearest contact is 3.10 Å", "own_bonds_Å": {"C1–C5": 1.53, "C5–C8": 1.53}, "bader_charge_e": -0.07, "bader_charges_e": {"C1": 0.02, "C5": 0.06, "C8": 0.02}, "work_function_eV": {"clean": 4.21, "with_it": 4.14}, "largest_move_of_a_slab_atom_Å": 0.01, "wavenumbers_cm-1": "17i 43 46 63 68 96 230 275 364 723 861 877 902 1042 1140 1166 1269 1318 1349 1368 1427 1429 1440 1447 1456 2895 2908 2912 2937 2972 2980 2999 3002", "poses_and_their_eV_above_it_on_the_structures_mesh": [["no bond to the slab", 0.0], ["no bond to the slab", 0.02]], "structure_Å": "C1 0.00 0.00 3.36; H2 0.71 -0.61 2.77; H3 0.18 -0.22 4.42; H4 -1.02 -0.33 3.11; C5 0.20 1.49 3.07; H6 -0.05 1.69 2.01; H7 -0.53 2.08 3.66; C8 1.61 1.96 3.36; H9 2.35 1.39 2.78; H10 1.87 1.83 4.43; H11 1.75 3.03 3.11"}, "run_times": ["a search for a fragment's poses with the learned potential PET-MAD (95 atoms): 460 s on 16 vCPUs (Intel Xeon).", "relaxations with a learned potential, and not DFT (95 atoms): 23 s on one shared H100.", "rev-vdW-DF2 relaxation of a slab, 6 runs (84 to 95 atoms): 34 to 851 s each on 16 vCPUs (AMD EPYC, Intel Xeon).", "rev-vdW-DF2 single point on a slab, with a search for lower electronic states, 3 runs (84 to 95 atoms): 20 to 343 s each on 16 vCPUs (AMD EPYC).", "r²SCAN+rVV10 single point on a slab, with a search for lower electronic states, 2 runs (84 to 95 atoms): 112 to 241 s each on 16 vCPUs (AMD EPYC, Intel Xeon).", "optB88-vdW single point on a slab, with a search for lower electronic states, 2 runs (84 to 95 atoms): 39 to 71 s each on 16 vCPUs (AMD EPYC).", "RPBE single point on a slab, with a search for lower electronic states, 2 runs (84 to 95 atoms): 30 to 42 s each on 16 vCPUs (AMD EPYC).", "rev-vdW-DF2 force constants of an adsorbate by finite differences in the DFT code, 2 runs (95 atoms): 762 to 842 s each on 16 vCPUs (Intel Xeon)."]}